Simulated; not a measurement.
{"formula": "Cs3KS4", "space_group": "Immm", "property": "spin–orbit splittings at the band edges", "method": {"name": "r²SCAN with spin–orbit coupling", "program": "dft", "known_error": "In our tests on 11 semiconductors with no atom heavier than tellurium, r²SCAN's split-off energies were typically 5% under the measured ones (in Carrier and Wei, arXiv:cond-mat/0403409), while its gaps are usually too narrow, and its spin splittings have had only one test against measurement (Sakano et al., arXiv:1205.3005)."}, "notes": ["The bands, and so the gap, were made self-consistent with spin–orbit coupling, with no atom moved.", "The crystal has an inversion, which with time reversal keeps every level twofold, so no band's spins are split.", "Coordinates of k are in the reciprocal axes of the conventional cell.", "The remaining notes are on the crystal's structure and ground state.", "The gap in r²SCAN+rVV10 is typically 20 to 30% too narrow, by our tests."], "values": {"r²SCAN_gap_without_the_coupling_eV": 1.68, "r²SCAN_gap_with_the_coupling_eV": 1.68, "valence_top_at": "near k = (0.19, 0, 0.02)", "conduction_bottom_at": "near k = (0, 0.5, 0.02)", "valence_spin_splitting_meV": 0, "valence_spin_splitting_coefficient_α_eV_Å": 0, "conduction_spin_splitting_meV": 0, "conduction_spin_splitting_coefficient_α_eV_Å": 0}, "structure": {"cell": {"a": 5.083, "b": 6.14, "c": 18.793}, "sites": [["Cs", "2a", 0, 0, 0], ["Cs", "4j", 0.5, 0, 0.298], ["K", "2c", 0.5, 0.5, 0], ["S", "8l", 0, 0.3281, 0.3774]], "relaxed_in": "r²SCAN+rVV10", "starting_structure": "a calculated one from the Alexandria database"}, "ground_state": {"method": "r²SCAN+rVV10", "program": "dft", "energy_above_hull_meV_per_atom": 59, "magnetic_order": "none"}, "notes_on_the_results": {"notes": ["Without the coupling, neither edge is a threefold level that lies clear of the other bands, so no split-off energy is given."]}, "run_times": {"this_property": ["r²SCAN single point, 2 runs (8 atoms): 4 s (36 k-points) and 8 s (120 k-points) on 4 vCPUs (Intel Xeon 6975P-C).", "r²SCAN single point with band energies, 2 runs (8 atoms, 36 k-points): 13 s (bands at 29 k-points) and 46 s (bands at 63 k-points) on 4 vCPUs.", "r²SCAN+SOC single point with band energies (8 atoms, 36 k-points, with a search for the band edges over many further k-points): 14 s on 16 vCPUs (Intel Xeon).", "Together these used 8.5 vCPU-minutes."]}}